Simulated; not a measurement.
{"formula": "Ba2Sr3CaMg2Si4O16", "space_group": "Pm", "property": "orbital make-up of the electronic states", "method": {"name": "r²SCAN, with Löwdin's projections of the states", "program": "our DFT code", "known_error": "In our tests on 61 crystals, our DFT code and VASP agreed within 0.05 eV on a centre and 1 point on a share nine times in ten, but another choice of orbitals often changes a share by 10 to 60% of itself, and typically moves a centre by 0.1 eV, or by 0.3 for an early metal's d and 0.7 for a metal's p."}, "notes": ["Our DFT code projects the states on free atoms' orbitals, made orthogonal by Löwdin's method, and our own script averages over energy, so counts and shares are approximate.", "A shell's centre is the mean energy of the middle 80% of its filled states, over all its element's atoms, and its marks are the means around their 10% and 90% points. Its count includes its share of the bonds, so a formally empty shell has one too.", "What a shell has below the lowest energy that is counted, as in the 2s bands of N, O and F, is left out, so its count can be short.", "Energies are from the valence-band top, and states are counted down to −12 eV, or −17 for Ba 5p. A shell may have gaps between its marks, so its centre is a mean and needn't be a level. Weight in a distant band can pull a mark far out, and the centre too.", "The shares of the highest filled and the lowest empty state are means over any states that are degenerate with them. Those within 0.3 eV can differ, since a flatter band nearby can outweigh that state.", "The empty d shells of Ba, Sr and Ca are projected on for the shares, and not for the counts.", "The d shells of Ba, Sr and Ca are wide enough to take in part of the neighbours' states, so their weight in the filled states can be too high.", "These states are calculated without spin–orbit coupling, which would split Ba 5p.", "The remaining notes are on the crystal's structure and ground state.", "The gap in r²SCAN is typically 20 to 30% too narrow, by our tests."], "caution": "Some of these results are doubtful; see the notes after them.", "structure": {"cell": {"a": 6.969, "b": 5.479, "c": 9.485, "beta": 90}, "sites": [["Ba", "1a", 0, 0, 0], ["Ba", "1b", 0.0003, 0.5, 0.5001], ["Sr", "1a", 0.3411, 0, 0.668], ["Sr", "1a", 0.6612, 0, 0.3333], ["Sr", "1b", 0.341, 0.5, 0.1655], ["Ca", "1b", 0.6681, 0.5, 0.8341], ["Mg", "1a", 0.5004, 0, 0.9987], ["Mg", "1b", 0.5005, 0.5, 0.5017], ["Si", "1a", 0.23, 0, 0.3336], ["Si", "1a", 0.7723, 0, 0.669], ["Si", "1b", 0.2262, 0.5, 0.8332], ["Si", "1b", 0.7723, 0.5, 0.1644], ["O", "1a", 0.0004, 0, 0.3333], ["O", "1a", 0.0016, 0, 0.6675], ["O", "1a", 0.3249, 0, 0.1752], ["O", "1a", 0.6782, 0, 0.8271], ["O", "1b", 0.0016, 0.5, 0.1659], ["O", "1b", 0.3205, 0.5, 0.6749], ["O", "1b", 0.6776, 0.5, 0.3234], ["O", "1b", 0.9941, 0.5, 0.8336], ["O", "2c", 0.3216, 0.2628, 0.9121], ["O", "2c", 0.3242, 0.2375, 0.413], ["O", "2c", 0.6777, 0.2395, 0.5912], ["O", "2c", 0.6781, 0.2641, 0.0836]], "relaxed_in": "r²SCAN", "starting_structure": "a calculated one from the Alexandria database"}, "values": {"filled_shells": {"Ba 5p": {"electrons_per_atom": 5.9, "centre_eV": -10.14, "lower_mark_eV": -10.2, "upper_mark_eV": -9.1}, "Si 3p": {"electrons_per_atom": 0.9, "centre_eV": -3.55, "lower_mark_eV": -4.5, "upper_mark_eV": -1.8}, "O 2p": {"electrons_per_atom": 5.3, "centre_eV": -2.06, "lower_mark_eV": -4.6, "upper_mark_eV": -0.4}}, "shares_within_0.3_eV_of_the_valence_band_top_percent": {"O 2p": 95, "Sr 4d": 1, "Ba 5d": 1, "the rest": 2}, "shares_within_0.3_eV_of_the_conduction_band_bottom_percent": {"Ba 5d": 12, "O 2p": 3, "Si 3p": 2, "Ca 3d": 1, "Sr 4d": 1, "the rest": 80}, "shares_of_the_highest_filled_state_percent": {"O 2p": 96, "Sr 4d": 1, "the rest": 3}, "shares_of_the_lowest_empty_state_percent": {"Ba 5d": 11, "Si 3p": 2, "O 2p": 1, "Ca 3d": 1, "the rest": 85}}, "ground_state": {"method": "r²SCAN", "program": "our DFT code", "energy_above_hull_meV_per_atom": 7, "magnetic_order": "none"}, "notes_on_the_results": {"notes": ["The highest energy at which Ba 5p holds most of the states is −10.05 eV, and the next band begins 3.35 eV above that.", "The rest of the states lies in shells that aren't named, such as most elements' outer s, or in no orbital, as between the atoms. At the conduction-band bottom it is so large that the named shells are a poor description. Most metals' empty p shells aren't projected on, so their neighbours' counts and shares take in part of that weight."]}, "run_times": {"this_property": ["Our DFT code, r²SCAN single point with density of states, 2 runs (28 atoms, 60 k-points, 480-point k-mesh for the density of states): 98 s to 2.1 min each on 16 vCPUs (AMD EPYC).", "Of these, the runs added for the analysis of the shells (methods run: r²SCAN) used 26 vCPU-minutes.", "Of these, the runs added for the analysis of the band edges (methods run: r²SCAN) used 34 vCPU-minutes.", "A calculation may also rest on runs that weren't added for it."]}}